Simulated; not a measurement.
{"fragment": "SiCl2I2", "formula": "SiCl2I2", "face": "NiSi(010)", "about": "Part of a network of reactions for the thermal atomic layer deposition of NiSi on itself. The slab was cut from the crystal at rev-vdW-DF2's lattice (a = 5.156, b = 3.364, c = 5.600 Å), and is 6.7 Å thick, with its lowest 40% of atoms held and Ni and Si outermost. In rev-vdW-DF2 its surface energy is 16% above that of the lowest face that was tried, (111), at chemical potentials midway between those of the film's equilibria with its two neighbouring solids. In rev-vdW-DF2's tests of this slab with Cl, CO and an adatom, a finer k-mesh than the energies' moved an energy of adsorption by up to 0.01 eV (0.9%), a wider cell (where the site was the same) by 0.05 eV (3.9%), and more held layers by 0.03 eV (2.3%), where the percentages are of those energies' mean size. Large adsorbates in the wide cell also shift the top atoms sideways, by up to 0.5 Å, which those tests don't cover. ", "method": "Plane-wave PAW DFT. rev-vdW-DF2 made the structures and vibrations, from starts that learned potentials proposed, and r²SCAN+rVV10, optB88-vdW and RPBE are single points on those structures. optB88-vdW is close kin to rev-vdW-DF2, so their agreement shows little, and RPBE has no dispersion, so it binds large fragments too weakly. A star marks what is adsorbed. Each fragment is alone in its cell on a clean face, where a film that grows is crowded and rough. Energies are electronic, with no zero-point energy unless they say so. The slab is Ni40Si40, with its lowest 32 atoms held, in a cell of 1.16 nm² by 25 Å, with a dipole correction. Its k-mesh is 2×2 shifted for structures and 3×3 shifted for energies, which are extrapolated from a Gaussian smearing of 0.2 eV. Each energy had a search for lower electronic states. rev-vdW-DF2's also tested for a magnet, and the other methods have spin only where it found one. Free molecules and solids were relaxed in rev-vdW-DF2 too, in cells and meshes of their own, and each method has one cutoff for them and the slab. Atoms count as bonded within 1.22 times the sum of their covalent radii plus 0.1 Å, and hollows of different stacking aren't told apart. Wavenumbers are with the slab held still, so by the reduced mass the stretch of a bond to one of its atoms is too low, by up to about half where that atom is much the lighter.", "search": "The learned potential PET-MAD relaxed 112 starts, which were made by bringing the free molecule down onto the face, so a form that lies behind a barrier isn't among them. It then tried 96 changes to the lowest. Another learned potential relaxed 144 more starts. DFT relaxed 5 of the proposed structures.", "known_errors": ["Against 9 binding energies of H, O and small molecules on Ru, Rh and Ir, derived from measurements, the mean absolute error was 0.33 eV (29% of the mean size) in rev-vdW-DF2, 0.49 (43%) in r²SCAN+rVV10, 0.33 (29%) in optB88-vdW and 0.29 (25%) in RPBE. In rev-vdW-DF2, all of them were too strong. RPBE's error is mostly that of NH₃ and two alkanes, which it binds too weakly or not at all. In rev-vdW-DF2, 7 differences between them of over 0.2 eV (0.61 on average) were 25% off, and 100% had the right sign. So rev-vdW-DF2 missed our pass mark (0.2 eV and 25%, with differences under 50% off and 85% right in sign). Trends between faces are barely tested. No measured case had a halogen, a precursor or a large ligand, or was on Mo or a compound.", "A random 75 early fragments were searched again, about three times as hard and from another seed. In rev-vdW-DF2 that found a state over 0.1 eV lower (3% of a mean formation energy) in 6 of them, by at most 0.8 eV. The larger ones among them had had about 50 to 65 starts on PET-MAD, where later ones have 112."], "adsorption_energy_eV": {"reaction": "SiCl2I2(g) → SiCl2I2*", "rev-vdW-DF2": -0.86, "r²SCAN+rVV10": -0.9, "optB88-vdW": -0.89, "RPBE": 0.32, "range": "1.22 eV, 164% of their mean size (0.04 eV without RPBE)", "signs": "differ, but only by RPBE's"}, "formation_energy_eV": {"reaction": "2 HCl(g) + SiH4(g) + 2 HI(g) → SiCl2I2* + 4 H2(g)", "rev-vdW-DF2": -3.73, "r²SCAN+rVV10": -3.89, "optB88-vdW": -3.84, "RPBE": -2.17, "range": "1.72 eV, 50% of their mean size (0.16 eV without RPBE)", "signs": "agree"}, "desorption": {"about": "Whole, by detailed balance with an ideal gas, assuming that every collision sticks with no barrier, on 15 sites a nm². It may react sooner. The adsorbate's atoms vibrate harmonically on a rigid slab, with imaginary modes and those under 50 cm⁻¹ raised to that, which understates the entropy of what is loosely bound.", "°C": [200, 300, 400], "rev-vdW-DF2_zero_point_change_on_adsorbing_eV": -0.0, "free_energy_of_adsorption_at_10_Pa_eV": {"rev-vdW-DF2": [0.43, 0.69, 0.94], "r²SCAN+rVV10": [0.39, 0.64, 0.9], "optB88-vdW": [0.4, 0.65, 0.91]}, "log10_rate_constant_per_s": {"rev-vdW-DF2": [8.2, 9.6, 10.6], "r²SCAN+rVV10": [7.8, 9.3, 10.3], "optB88-vdW": [7.9, 9.3, 10.3], "range": [0.4, 0.3, 0.3]}, "unbound_at_this_structure_or_too_weakly_bound_for_a_rate_in": ["RPBE"]}, "in_rev-vdW-DF2": {"bonded": "I to 1 Ni; I to 1 Si", "bonds_to_the_slab_Å": {"I4–Ni(s)": [2.64], "I5–Si(s)": [2.88]}, "own_bonds_Å": {"Cl1–Si2": 2.06, "Si2–Cl3": 2.06, "Si2–I4": 2.55, "Si2–I5": 2.6}, "bader_charge_e": -0.07, "bader_charges_e": {"Cl1": -0.72, "Si2": 1.83, "Cl3": -0.71, "I4": -0.24, "I5": -0.23}, "work_function_eV": {"clean": 5.01, "with_it": 4.6}, "d_band_centre_of_the_bonded_atoms_when_clean_eV": -1.77, "largest_move_of_a_slab_atom_Å": 0.25, "wavenumbers_cm-1": "15 26 28 35 44 63 79 83 96 101 121 203 322 495 549", "poses_and_their_eV_above_it_on_the_structures_mesh": [["I to 1 Ni; I to 1 Si", 0.0], ["I to 1 Ni (×2)", 0.03], ["I to 1 Ni (×2)", 0.07], ["I to 1 Ni", 0.14]], "structure_Å": "Cl1 0.00 0.00 3.70; Si2 -1.75 1.09 3.73; Cl3 -2.33 1.39 5.68; I4 -1.41 3.27 2.45; I5 -3.55 -0.20 2.37; Ni(s) -0.79 2.25 0.09; Si(s) -2.25 0.53 -0.10"}, "run_times": ["a search for a fragment's poses with the learned potential PET-MAD (85 atoms): 484 s on 16 vCPUs (AMD EPYC).", "relaxations with a learned potential, and not DFT (85 atoms): 23 s on one shared H100.", "rev-vdW-DF2 relaxation of a slab, 6 runs (80 to 85 atoms): 40 to 382 s each on 16 vCPUs (Intel Xeon).", "rev-vdW-DF2 single point on a slab, with a search for lower electronic states, 4 runs (80 to 85 atoms): 38 to 545 s each on 16 vCPUs (Intel Xeon).", "r²SCAN+rVV10 single point on a slab, with a search for lower electronic states, 2 runs (80 to 85 atoms): 281 to 477 s each on 16 vCPUs (Intel Xeon).", "optB88-vdW single point on a slab, with a search for lower electronic states, 2 runs (80 to 85 atoms): 35 to 84 s each on 16 vCPUs (AMD EPYC, Intel Xeon).", "RPBE single point on a slab, with a search for lower electronic states, 2 runs (80 to 85 atoms): 28 to 44 s each on 16 vCPUs (AMD EPYC).", "rev-vdW-DF2 force constants of an adsorbate by finite differences in the DFT code (85 atoms): 513 s on 16 vCPUs (AMD EPYC)."]}